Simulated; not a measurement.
{"formula": "Na3WO4Cl", "space_group": "P4/nmm", "property": "formation and cohesive energy", "units": {"formation energy": "eV per atom", "cohesive energy": "eV per atom"}, "notes": ["The measured volume is a single paper's, mostly at room temperature, and other papers' can differ from it by 1 or 2%.", "These energies are for 0 K, without zero-point motion, and without spin–orbit coupling unless their method names it.", "The starting structure is a measured one from the Crystallography Open Database, with 18 atoms in the primitive cell.", "The ground states with a U are in PBE+U (U = 6.2 eV on W).", "A method without structure_from relaxed the crystal itself. Its time sums all of its runs on this crystal, with any search of magnetic orders. A method with structure_from starts from that ground state, whose runs its time leaves out, and so does one with relaxed_again_from, which then relaxes the crystal by its own method. Runs on elements and free atoms, which many crystals share, are mostly left out too. Machines differ, so like runs' times can differ severalfold. K-points are counted before symmetry."], "calculated": {"the local density approximation": [{"method": "LDA", "program": "our DFT code", "notes": ["Its PAW files were made for PBE, and in tests two programs' LDA formation energies typically differed by 0.01 eV per atom, and by 0.02 in oxides."], "values": {"formation energy": -2.278}, "volume_above_measured_percent": -7.9, "vCPU_hours": 0.07, "longest_run": "Our DFT code, LDA single point (18 atoms, 175 k-points): 15 s on 4 vCPUs (Intel Xeon)"}], "GGAs": [{"method": "BLYP", "program": "our DFT code", "values": {"formation energy": -2.273}, "volume_above_measured_percent": 5.6, "vCPU_hours": 0.098, "longest_run": "Our DFT code, BLYP single point with band energies (18 atoms, 45 k-points, bands at 39 k-points): 21 s on 4 vCPUs (Intel Xeon)"}, {"method": "PBE", "program": "VASP 6.6.1", "values": {"formation energy": -2.107}, "volume_above_measured_percent": 3.3}, {"method": "PBE", "program": "our DFT code", "values": {"formation energy": -2.11}, "volume_above_measured_percent": 3.2, "vCPU_hours": 0.083, "longest_run": "Our DFT code, PBE single point with band energies (18 atoms, 45 k-points, bands at 39 k-points): 20 s on 4 vCPUs (AMD EPYC)"}, {"method": "PBEsol", "program": "our DFT code", "values": {"formation energy": -2.102}, "volume_above_measured_percent": -1.4, "vCPU_hours": 0.074, "longest_run": "Our DFT code, PBEsol relaxation (18 atoms, 45 k-points, 5 steps): 15 s on 4 vCPUs (Intel Xeon)"}, {"method": "PBEsol", "program": "VASP 6.6.1", "values": {"formation energy": -2.1}, "volume_above_measured_percent": -1.0}, {"method": "revPBE", "program": "our DFT code", "values": {"formation energy": -2.034}, "volume_above_measured_percent": 9.4, "vCPU_hours": 0.096, "longest_run": "Our DFT code, revPBE single point with band energies (18 atoms, 36 k-points, bands at 39 k-points): 21 s on 4 vCPUs (Intel Xeon)"}, {"method": "RPBE", "program": "our DFT code", "values": {"formation energy": -2.042}, "volume_above_measured_percent": 10.3, "vCPU_hours": 0.094, "longest_run": "Our DFT code, RPBE single point with band energies (18 atoms, 36 k-points, bands at 39 k-points): 21 s on 4 vCPUs (Intel Xeon)"}], "GGAs with dispersion forces": [{"method": "BEEF-vdW", "program": "VASP 6.6.1", "values": {"formation energy": -2.184}, "volume_above_measured_percent": 3.9}, {"method": "optB86b-vdW", "program": "VASP 6.6.1", "values": {"formation energy": -2.224}, "volume_above_measured_percent": -1.0}, {"method": "optB88-vdW", "program": "VASP 6.6.1", "values": {"formation energy": -2.315}, "volume_above_measured_percent": -1.2}, {"method": "PBE+D3", "program": "our DFT code", "caution": "Some of these results are doubtful; see the notes after them.", "values": {"formation energy": -2.148}, "volume_above_measured_percent": -1.6, "vCPU_hours": 0.083, "longest_run": "Our DFT code, PBE+D3 single point with band energies (18 atoms, 45 k-points, bands at 39 k-points): 20 s on 4 vCPUs (AMD EPYC)", "notes_on_the_results": {"notes": ["D3's coefficients change steeply with this crystal's size, which may have given it a false cell, energy, modulus or magnetic order."]}}, {"method": "rev-vdW-DF2", "program": "VASP 6.6.1", "values": {"formation energy": -2.21}, "volume_above_measured_percent": -0.6}, {"method": "revPBE+D3", "program": "our DFT code", "caution": "Some of these results are doubtful; see the notes after them.", "values": {"formation energy": -2.104}, "volume_above_measured_percent": -0.5, "vCPU_hours": 0.082, "longest_run": "Our DFT code, revPBE+D3 single point with band energies (18 atoms, 45 k-points, bands at 39 k-points): 20 s on 4 vCPUs (AMD EPYC)", "notes_on_the_results": {"notes": ["D3's coefficients change steeply with this crystal's size, which may have given it a false cell, energy, modulus or magnetic order."]}}, {"method": "rVV10", "program": "VASP 6.6.1", "values": {"formation energy": -2.255}, "volume_above_measured_percent": -1.3}, {"method": "vdW-DF-cx", "program": "VASP 6.6.1", "values": {"formation energy": -2.155}, "volume_above_measured_percent": 0.9}, {"method": "vdW-DF2", "program": "VASP 6.6.1", "values": {"formation energy": -2.436}, "volume_above_measured_percent": 2.4}, {"method": "vdW-DF3-opt2", "program": "VASP 6.6.1", "values": {"formation energy": -2.229}, "volume_above_measured_percent": -1.9}], "meta-GGAs": [{"method": "LAK", "program": "VASP 6.6.1", "values": {"formation energy": -2.383}, "volume_above_measured_percent": -4.6}, {"method": "MS2", "program": "VASP 6.6.1", "values": {"formation energy": -2.118}, "volume_above_measured_percent": -2.3}, {"method": "revTPSS", "program": "VASP 6.6.1", "notes": ["In our tests this functional took one or more elements, which it isn't run on, to energies that seem too low by over 0.1 eV per atom. A compound could do the same."], "values": {"formation energy": -2.054}, "volume_above_measured_percent": 1.6}, {"method": "r²SCAN", "program": "our DFT code", "values": {"formation energy": -2.282, "cohesive energy": 4.93}, "volume_above_measured_percent": -2.3, "vCPU_hours": 0.098, "longest_run": "Our DFT code, r²SCAN single point with band energies (18 atoms, 45 k-points, bands at 44 k-points): 12 s on 16 vCPUs (Intel Xeon)"}, {"method": "r²SCAN", "program": "VASP 6.6.1", "values": {"formation energy": -2.291, "cohesive energy": 4.93}, "volume_above_measured_percent": -2.9}, {"method": "r²SCAN", "program": "ABINIT 10.8.3", "notes": ["With this program's PAW files, the formation energies of some oxides, nitrides and fluorides lay 0.04 to 0.07 eV per atom from another program's in tests."], "values": {"formation energy": -2.264}, "volume_above_measured_percent": -1.5}, {"method": "r²SCAN+D3", "program": "our DFT code", "values": {"formation energy": -2.306}, "volume_above_measured_percent": -4.3, "vCPU_hours": 0.1, "longest_run": "Our DFT code, r²SCAN+D3 single point (18 atoms, 175 k-points): 20 s on 4 vCPUs (Intel Xeon)"}, {"method": "r²SCAN+D4", "program": "our DFT code", "values": {"formation energy": -2.302}, "volume_above_measured_percent": -3.4, "vCPU_hours": 0.12, "longest_run": "Our DFT code, r²SCAN+D4 single point (18 atoms, 175 k-points): 19 s on 4 vCPUs (Intel Xeon)"}, {"method": "r²SCAN+rVV10", "program": "our DFT code", "values": {"formation energy": -2.298, "cohesive energy": 5.02}, "volume_above_measured_percent": -4.2, "vCPU_hours": 0.15, "longest_run": "Our DFT code, r²SCAN+rVV10 single point (18 atoms, 175 k-points): 20 s on 4 vCPUs (Intel Xeon)"}, {"method": "SCAN", "program": "VASP 6.6.1", "values": {"formation energy": -2.292}, "volume_above_measured_percent": -4.2}, {"method": "r²SCAN+rVV10, corrected for spin–orbit coupling", "program": "our DFT code", "structure_from": "r²SCAN+rVV10", "spin_orbit_shift_from": {"formation energy": "r²SCAN+rVV10+SOC in our DFT code"}, "values": {"formation energy": -2.293}, "vCPU_hours": 0.076, "longest_run": "Our DFT code, r²SCAN+rVV10+SOC single point with band energies (18 atoms, 24 k-points, bands at 10 k-points): 17 s on 16 vCPUs (Intel Xeon)"}, {"method": "r²SCAN, corrected for spin–orbit coupling", "program": "our DFT code", "structure_from": "r²SCAN", "spin_orbit_shift_from": {"formation energy": "r²SCAN+SOC in our DFT code"}, "values": {"formation energy": -2.277}, "vCPU_hours": 0.036, "longest_run": "Our DFT code, r²SCAN+SOC single point with band energies (18 atoms, 24 k-points, bands at 10 k-points): 8 s on 16 vCPUs (Intel Xeon)"}], "functionals with a Hubbard U": [{"method": "PBE+U", "program": "our DFT code", "is_fitted_to_such_measurements": true, "notes": ["The reference energies of O₂, F₂, Cl₂ and each metal with a U, and most values of U, were fitted to measured formation enthalpies, which may have included this crystal's."], "values": {"formation energy": -2.204}, "volume_above_measured_percent": 3.3, "vCPU_hours": 0.11, "longest_run": "Our DFT code, PBE+U single point with band energies (18 atoms, 175 k-points, bands at 39 k-points): 26 s on 4 vCPUs (Intel Xeon)"}], "hybrid functionals": [{"method": "B3LYP", "program": "our DFT code", "values": {"formation energy": -2.313}, "volume_above_measured_percent": 1.8, "vCPU_hours": 0.49, "longest_run": "Our DFT code, B3LYP relaxation (18 atoms, 3×3×3 k-mesh, 6 steps): 50 s on 16 vCPUs (Intel Xeon)"}, {"method": "HSE06", "program": "our DFT code", "values": {"formation energy": -2.122}, "volume_above_measured_percent": 0.0, "vCPU_hours": 0.47, "longest_run": "Our DFT code, HSE06 relaxation (18 atoms, 3×3×3 k-mesh, 5 steps): 45 s on 16 vCPUs (Intel Xeon)"}, {"method": "HSE06", "program": "VASP 6.6.1", "values": {"formation energy": -2.122}, "volume_above_measured_percent": 0.3}, {"method": "HSE06+D3", "program": "our DFT code", "values": {"formation energy": -2.149}, "volume_above_measured_percent": -5.5, "vCPU_hours": 0.58, "longest_run": "Our DFT code, HSE06+D3 relaxation (18 atoms, 3×3×3 k-mesh, 5 steps): 76 s on 16 vCPUs (Intel Xeon)"}, {"method": "HSEsol", "program": "our DFT code", "values": {"formation energy": -2.133}, "volume_above_measured_percent": -3.1, "vCPU_hours": 0.56, "longest_run": "Our DFT code, HSEsol relaxation (18 atoms, 3×3×3 k-mesh, 4 steps): 86 s on 16 vCPUs (Intel Xeon)"}, {"method": "PBE0", "program": "our DFT code", "values": {"formation energy": -2.132}, "volume_above_measured_percent": 0.0, "vCPU_hours": 0.36, "longest_run": "Our DFT code, PBE0 relaxation (18 atoms, 3×3×3 k-mesh, 6 steps): 35 s on 16 vCPUs (AMD EPYC)"}, {"method": "r²SCAN0", "program": "our DFT code", "values": {"formation energy": -2.247}, "volume_above_measured_percent": -3.5, "vCPU_hours": 0.36, "longest_run": "Our DFT code, r²SCAN0 relaxation (18 atoms, 3×3×3 k-mesh, 5 steps): 33 s on 16 vCPUs (AMD EPYC)"}, {"method": "r²SCANh", "program": "our DFT code", "values": {"formation energy": -2.268}, "volume_above_measured_percent": -2.8, "vCPU_hours": 0.54, "longest_run": "Our DFT code, r²SCANh relaxation (18 atoms, 3×3×3 k-mesh, 5 steps): 79 s on 16 vCPUs (Intel Xeon)"}, {"method": "HSE06, corrected for spin–orbit coupling", "program": "our DFT code", "structure_from": "HSE06", "spin_orbit_shift_from": {"formation energy": "r²SCAN+SOC in our DFT code"}, "values": {"formation energy": -2.117}, "vCPU_hours": 1.0, "longest_run": "Our DFT code, HSE06+SOC single point with band energies (18 atoms, 3×3×3 k-mesh, bands at 2 k-points): 1.9 min on 32 vCPUs (Intel Xeon)"}]}, "without_a_value": [{"methods": ["AM05 in VASP"], "why": "It ran, and gave no value of this that we count. Its report says: Elemental O couldn't be calculated in AM05, so there is no formation energy."}, {"methods": ["r²SCAN-L in VASP"], "why": "Our set-up doesn't run it."}, {"methods": ["OFR2 in VASP"], "why": "Our set-up doesn't run it."}]}